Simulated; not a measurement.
{"formula": "Mg2Ru5GaSi2", "space_group": "P4/mbm", "property": "magnetic ground state among collinear orders", "method": {"name": "r²SCAN", "program": "dft", "known_error": "On metals with no moment on V to Ni or in an f shell in our tests, it told rightly whether a magnet has a net moment or is an antiferromagnet in 4 of 7, gave moments to 7 of 18 that have no magnetic order, and made weak magnets' moments several times too large. Its competing phases and elements may have used any of our builds. Put on one zero, their energies agreed within 0.13 meV per atom in nine of ten, but about one magnetic run in fifty ended in another state."}, "notes": ["The moments are spins alone, and a site's is that within a sphere whose radius is about 0.4 of its atom's shortest bond.", "A label such as Ru1 counts that element's sites, in the structure's order."], "caution": "Some of these results are doubtful; see the notes after them.", "values": {"magnetic_order": "ferromagnetic", "kind_of_order_is_decided_in_this_method": false, "net_moment_μB_per_formula_unit": 2.1, "magnetisation_T": 0.17, "site_moments_μB": {"Ru1": 0.05, "Ru2": 0.44}, "spin_polarisation_at_fermi_level_percent": -35, "list_of_orders": [{"order": "parallel spins", "energy_meV_per_magnetic_atom": 0}, {"order": "spins opposed in 2/3 of the Ru2–Ru2 pairs at 3.13 Å (0.3 μB on Ru)", "energy_meV_per_magnetic_atom": 3.3}, {"order": "spins opposed in 1/3 of the Ru2–Ru2 pairs at 3.13 Å", "energy_meV_per_magnetic_atom": 4.2}, {"order": "spins opposed in all of the Ru2–Ru2 pairs at 3.13 Å (0.3 μB on Ru)", "energy_meV_per_magnetic_atom": 5.3}]}, "structure": {"cell": {"a": 9.639, "c": 3.124}, "sites": [["Mg", "4g", 0.1693, 0.6693, 0], ["Ru", "2c", 0, 0.5, 0.5], ["Ru", "8j", 0.0715, 0.1979, 0.5], ["Ga", "2a", 0, 0, 0], ["Si", "4g", 0.3692, 0.8692, 0]], "relaxed_in": "r²SCAN", "starting_structure": "a calculated one from the Alexandria database"}, "ground_state": {"method": "r²SCAN", "program": "dft", "energy_above_hull_meV_per_atom": 53}, "notes_on_the_results": {"notes": ["By their coarse meshes of k-points, the list's energies can be several meV off.", "The polarisation is averaged over about 0.1 eV, and is negative since it favours the minority spin.", "The magnetic order is undecided, since the lowest states are too close to rank with confidence. One of them has opposed spins and no net moment, and the values are for another. DFT often gives a metal weak moments that the real one lacks, so this one's may not be real.", "This is the lowest state found from 36 collinear starts. The list's distances and energies, per magnetic atom, are from rougher runs with fewer k-points, on the structure relaxed from parallel spins. With the full k-points, and relaxed only where that promised a gain, the best other state lies 1.7 meV per magnetic atom higher. The list leaves out the state without moments, which lies at +23. The atoms that count as magnetic here are 4/5 of the Ru.", "The ground state leaves out spin–orbit coupling, which is strong on Ru, and can change or remove the moments, and with them the order and any gap."]}}